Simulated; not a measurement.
{"formula": "Fe2RuZnN", "space_group": "P4/mmm", "property": "magnetic ground state among collinear orders", "method": {"name": "r²SCAN", "program": "dft", "known_error": "On metals of V to Ni other than oxides and halides in our tests, it told rightly whether a magnet has a net moment or is an antiferromagnet in 82 of 96, made strong magnets' net moments 14% too large on average, and gave moments to 13 of 22 that have no magnetic order. Its competing phases and elements may have used any of our builds. Put on one zero, their energies agreed within 0.13 meV per atom in nine of ten, but about one magnetic run in fifty ended in another state."}, "notes": ["The moments are spins alone, and a site's is that within a sphere whose radius is about 0.4 of its atom's shortest bond.", "Plain r²SCAN's moments in the antiferromagnetic metals that we tested were about right where the measured ones are large, but 1 to 2 μB too high where those are about 2 μB or less. Plain r²SCAN also gives moments, small or large, to many metals that have no magnetic order."], "caution": "Some of these results are doubtful; see the notes after them.", "values": {"magnetic_order": "antiferromagnetic", "kind_of_order_is_decided_in_this_method": true, "net_moment_μB_per_formula_unit": 0.0, "site_moments_μB": {"Fe": [2.39, -2.39], "N": [0.03, -0.03]}, "list_of_orders": [{"order": "the ground state's order (spins opposed in none of the Fe–Fe pairs at 2.68 Å, none of the other Fe–Fe pairs at 3.79 Å, none of the bridged Fe–Fe pairs at 3.79 Å and all of the Fe–Fe pairs at 4.01 Å)", "energy_meV_per_magnetic_atom": -13.8}, {"order": "spins opposed in half of the Fe–Fe pairs at 2.68 Å, all of the other Fe–Fe pairs at 3.79 Å, all of the bridged Fe–Fe pairs at 3.79 Å and none of the Fe–Fe pairs at 4.01 Å", "energy_meV_per_magnetic_atom": -5.4}, {"order": "spins opposed in 1/4 of the Fe–Fe pairs at 2.68 Å, half of the other Fe–Fe pairs at 3.79 Å, half of the bridged Fe–Fe pairs at 3.79 Å and none of the Fe–Fe pairs at 4.01 Å", "energy_meV_per_magnetic_atom": -4.9}, {"order": "parallel spins", "energy_meV_per_magnetic_atom": 0}]}, "structure": {"cell": {"a": 3.793, "c": 4.023}, "sites": [["Fe", "2e", 0, 0.5, 0.5], ["Ru", "1a", 0, 0, 0], ["Zn", "1c", 0.5, 0.5, 0], ["N", "1b", 0, 0, 0.5]], "relaxed_in": "r²SCAN", "starting_structure": "a calculated one from the Alexandria database"}, "ground_state": {"method": "r²SCAN", "program": "dft", "energy_above_hull_meV_per_atom": 86}, "notes_on_the_results": {"notes": ["By their coarse meshes of k-points, the list's energies can be several meV off.", "Spins are parallel out to 3.79 Å, and opposed in all of the Fe–Fe pairs at 4.02 Å and in all at 4.84 Å. The spins form alternating (001) layers, 4.0 Å apart. The pairs that N bridges at over 140° are Fe–N–Fe at 3.79 Å (180°), all parallel.", "This is the lowest state found from 16 collinear starts. The list's distances and energies, per Fe, are from rougher runs with fewer k-points, on the structure relaxed from parallel spins. With the two compared states relaxed and with the full k-points, this state lies 17.8 meV per Fe below parallel spins. The list leaves out further states, from −3.8 up."]}}